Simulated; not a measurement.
{"material": "amorphous SiO₂/largely crystalline HfO₂ with an oxide layer of 75% Ce and 25% Ac", "family": "dipole layers between amorphous silica and largely crystalline hafnia", "design": {"dopant": "Ac", "codopant": "Ce", "share": 75}, "added_cations_1e14_per_cm2": {"Ac": 1.81, "Ce": 5.44}, "method": "Learned potentials made this structure. NEP89 quenched the two films, and PET-MAD relaxed them, and then, with every mass set to 25 u, melted the middle of the stack at 5000 K, held it at 3200 K for 4.5 ps, cooled it to 1400 K in 9 ps and then to 100 K, and relaxed it. r²SCAN at 500 eV (PAW, Γ point, dipole correction) then relaxed it for up to 12 steps, towards 0.12 eV/Å. Atoms tagged 0 stayed where the potentials put them, and those tagged 2 moved as one body. The undoped stacks' and crystalline oxides' values were calculated beforehand in the DFT code, with the same PAW files. A threshold shift is the vacuum step of a blank, which is the same stack with a layer of HfO₂, less this stack's.", "check_against_measurements": "This method missed its check: for six elements, differences between mean shifts were 0.32 V off, where 0.25 was allowed and predicting no change gives 0.44. That supports a large change's direction, and not its size. The other quantities are unchecked. No measured shift was compared for Ac. No measured shift was compared for Ce.", "limits": "There is no silicon channel, gate metal or fixed charge, and the layer was put at the interface by hand. The potentials have no explicit long-range electrostatics. PET-MAD's energies favour large dipoles more than r²SCAN's do, so it probably exaggerates differences between layers. The slab's free faces can set its gap. The melt's height is fixed by an assumed volume for each oxide, which the added thickness mostly repeats.", "note": "This is one small glass. Its step scatters from glass to glass by 0.6 to 1.2 V, depending on the layer, so only the mean of many is a prediction. A state's shares are as the DFT code divides it among the atoms, and another division would give other shares.", "zero_of_the_shifts": "The blank only adds HfO₂ to HfO₂, which should shift nothing, yet its vacuum step lies 0.26 ± 0.05 V from that of the stack with no layer, for an unknown cause. So the zero of these shifts is unsure by about that much, and those from the blank were mostly more negative than the measured ones.", "threshold_shift_of_all_cells_V": {"mean": -0.595, "standard_error": 0.069, "cells": 121, "mean_from_the_stack_with_no_layer": -0.328}, "r2SCAN": {"vacuum_step_hafnia_less_silica_eV": -0.232, "slab_gap_eV": 0.785, "highest_filled_state_shares": {"O": 0.95, "Si": 0.0, "Hf": 0.04, "Ac": 0.0, "Ce": 0.01}, "lowest_empty_state_shares": {"O": 0.03, "Si": 0.0, "Hf": 0.0, "Ac": 0.0, "Ce": 0.97}, "threshold_shift_V": -1.395, "largest_force_left_eV_per_angstrom": 0.113, "dopants": {"Ac": {"effective_coordination_number": 6.52, "oxygen_bond_angstrom": 2.591, "share_of_its_oxygens_on_Si": 0.08, "share_of_its_oxygens_on_Hf": 0.92}, "Ce": {"effective_coordination_number": 4.47, "oxygen_bond_angstrom": 2.2, "share_of_its_oxygens_on_Si": 0.56, "share_of_its_oxygens_on_Hf": 0.52}}, "Si_O_Si_bridges": 38, "oxygens_on_one_Si": 20, "O_O_bonds": 0}, "structure_from_the_learned_potentials": {"cell_angstrom": [10.5, 10.5, 30.0], "elements": "O O O Si O Si Si Si O O O O O O Si O Si Si O O O O O O Si O Si O O Si Si Si O Si O O O Si Si O O O O O O O O Si O O O Si O Si O O O O O O Si O Si O Si O Si O Si O Si O O O O O O O Hf O O O O O O Hf Hf Hf O Hf O Hf O O Hf O O O O O O O O O O Hf O O Hf O O O O Hf O Hf Hf O O O O Hf O Hf O O Hf O O O Hf Hf O O Hf Hf Hf Hf O Hf Hf O O Hf Ac O O O Ce O O Ce O Ce O Ce O O Ce Ac O O O Ce O O O", "tags": "10100011111111100111100011000101010111110011101110101110000000100111000011211211212212221111122212121121122211221111222221211221111121222221222111111111111111111111111", "positions_angstrom": [[5.832, 0.026, 12.686], [4.009, 0.845, 5.959], [6.441, 8.088, 17.142], [4.506, 9.771, 6.074], [3.148, 3.468, 6.426], [2.521, 4.906, 7.023], [3.593, 5.05, 9.992], [7.887, 4.139, 9.504], [8.012, 0.462, 11.235], [1.491, 7.48, 12.441], [0.616, 10.098, 11.708], [9.269, 8.144, 10.415], [9.363, 3.756, 13.376], [8.687, 8.77, 12.939], [7.902, 4.874, 16.421], [4.399, 2.02, 8.319], [7.486, 9.611, 6.265], [5.186, 2.694, 9.539], [8.412, 8.394, 19.806], [0.66, 2.523, 11.876], [6.84, 7.524, 11.464], [7.993, 0.663, 6.124], [10.472, 0.589, 6.508], [8.596, 8.468, 5.851], [6.402, 0.34, 11.159], [7.488, 5.666, 9.866], [9.773, 7.464, 6.407], [3.448, 8.718, 5.363], [9.188, 4.302, 8.536], [2.314, 4.891, 17.153], [3.411, 1.947, 7.022], [8.416, 5.079, 13.472], [0.634, 7.739, 5.517], [6.246, 0.688, 14.216], [2.069, 1.305, 7.68], [3.099, 8.406, 14.586], [3.153, 9.451, 11.816], [8.49, 7.669, 11.814], [0.451, 3.497, 13.221], [8.438, 3.252, 10.72], [2.666, 6.396, 6.315], [0.243, 10.16, 8.904], [8.934, 6.221, 12.415], [3.998, 3.515, 10.28], [5.351, 10.207, 15.178], [9.349, 5.873, 6.334], [5.897, 9.77, 10.046], [1.676, 8.84, 11.533], [1.399, 8.217, 10.024], [8.902, 1.745, 8.402], [6.46, 3.524, 8.956], [9.834, 4.478, 7.048], [4.886, 5.81, 10.642], [2.145, 5.98, 12.387], [7.815, 0.467, 14.484], [1.863, 9.152, 7.203], [10.144, 7.732, 7.984], [6.03, 9.548, 5.492], [9.42, 3.087, 6.242], [0.948, 4.583, 7.197], [9.185, 1.55, 6.802], [3.348, 5.159, 8.38], [6.239, 6.584, 10.257], [7.209, 9.273, 7.828], [2.166, 7.961, 6.088], [6.876, 4.708, 13.102], [10.461, 8.519, 9.363], [3.122, 3.561, 17.713], [1.078, 0.036, 7.564], [4.611, 9.432, 7.672], [5.838, 8.989, 8.626], [5.655, 7.423, 9.015], [1.862, 5.885, 18.429], [1.158, 4.939, 13.099], [1.675, 4.24, 24.585], [0.616, 2.356, 18.511], [5.932, 7.794, 21.024], [4.114, 0.731, 24.635], [5.488, 9.799, 17.189], [5.684, 2.37, 18.929], [1.71, 2.494, 22.628], [5.279, 5.608, 18.57], [1.674, 0.74, 24.581], [6.927, 7.735, 24.586], [0.349, 0.816, 21.019], [5.552, 4.234, 23.112], [0.304, 4.237, 23.109], [8.22, 5.983, 24.209], [8.251, 3.404, 19.666], [6.894, 2.303, 20.518], [2.491, 0.561, 16.597], [1.709, 5.87, 20.577], [5.765, 4.115, 20.945], [4.117, 4.233, 24.636], [5.551, 0.732, 23.113], [9.365, 0.736, 24.637], [8.188, 5.956, 17.606], [1.712, 9.485, 22.627], [9.943, 10.113, 18.429], [9.368, 4.235, 24.635], [8.376, 3.385, 16.764], [0.341, 7.582, 20.878], [9.683, 2.488, 22.819], [7.261, 0.016, 17.618], [3.05, 1.414, 20.323], [8.218, 9.483, 24.211], [9.688, 9.488, 22.822], [4.435, 2.483, 22.822], [10.275, 9.531, 20.22], [10.09, 1.264, 16.235], [6.962, 5.986, 22.626], [9.686, 5.986, 22.816], [0.37, 4.274, 20.987], [5.209, 6.511, 16.7], [8.083, 0.62, 20.301], [1.371, 2.534, 20.378], [8.217, 2.485, 24.212], [4.437, 9.482, 22.819], [6.963, 9.48, 22.628], [6.926, 4.237, 24.582], [1.676, 7.734, 24.579], [4.487, 3.882, 19.237], [1.713, 5.982, 22.623], [2.567, 7.915, 18.508], [1.592, 0.04, 14.08], [4.437, 5.983, 22.819], [0.301, 0.739, 23.112], [5.53, 0.581, 21.095], [3.882, 8.325, 17.095], [3.108, 7.253, 20.329], [6.773, 9.477, 20.39], [3.541, 10.114, 20.648], [9.368, 7.733, 24.632], [1.914, 9.499, 19.599], [0.304, 7.734, 23.107], [5.555, 7.732, 23.112], [2.968, 5.982, 24.208], [2.967, 2.484, 24.21], [4.117, 7.732, 24.636], [1.286, 2.201, 16.527], [2.968, 9.482, 24.21], [6.96, 2.483, 22.629], [6.924, 0.734, 24.582], [1.847, 9.369, 15.777], [8.952, 8.351, 17.108], [8.529, 5.562, 15.038], [3.402, 5.71, 16.267], [5.847, 2.234, 14.364], [8.866, 1.695, 17.994], [2.844, 4.141, 20.411], [5.678, 1.707, 10.702], [4.611, 8.141, 13.371], [3.606, 2.912, 13.099], [9.652, 1.547, 10.394], [10.334, 9.082, 15.227], [5.066, 4.236, 14.056], [3.626, 5.998, 13.048], [4.872, 9.636, 19.195], [2.538, 1.246, 12.716], [7.461, 5.859, 20.056], [5.56, 6.932, 14.698], [6.261, 4.829, 16.092], [2.298, 5.512, 10.813], [9.742, 10.441, 13.806], [1.056, 8.189, 17.261], [1.095, 4.252, 16.369], [1.111, 2.538, 14.343]]}, "structure_after_r2SCAN": {"cell_angstrom": [10.5, 10.5, 30.0], "elements": "O O O Si O Si Si Si O O O O O O Si O Si Si O O O O O O Si O Si O O Si Si Si O Si O O O Si Si O O O O O O O O Si O O O Si O Si O O O O O O Si O Si O Si O Si O Si O Si O O O O O O O Hf O O O O O O Hf Hf Hf O Hf O Hf O O Hf O O O O O O O O O O Hf O O Hf O O O O Hf O Hf Hf O O O O Hf O Hf O O Hf O O O Hf Hf O O Hf Hf Hf Hf O Hf Hf O O Hf Ac O O O Ce O O Ce O Ce O Ce O O Ce Ac O O O Ce O O O", "tags": "10100011111111100111100011000101010111110011101110101110000000100111000011211211212212221111122212121121122211221111222221211221111121222221222111111111111111111111111", "positions_angstrom": [[5.78, -0.07, 12.64], [4.009, 0.845, 5.959], [6.425, 7.802, 17.114], [4.506, 9.771, 6.074], [3.148, 3.468, 6.426], [2.521, 4.906, 7.023], [3.573, 5.059, 9.995], [7.886, 4.111, 9.493], [7.976, 0.452, 11.218], [1.388, 7.437, 12.408], [0.59, 10.093, 11.713], [9.266, 8.114, 10.427], [9.324, 3.657, 13.265], [8.609, 8.79, 12.924], [7.87, 4.535, 16.303], [4.399, 2.02, 8.319], [7.486, 9.611, 6.265], [5.191, 2.689, 9.538], [8.351, 8.019, 19.677], [0.664, 2.5, 11.766], [6.824, 7.509, 11.449], [7.993, 0.663, 6.124], [10.472, 0.589, 6.508], [8.596, 8.468, 5.851], [6.368, 0.32, 11.154], [7.442, 5.623, 9.858], [9.773, 7.464, 6.407], [3.448, 8.718, 5.363], [9.188, 4.302, 8.536], [2.38, 4.584, 16.994], [3.411, 1.947, 7.022], [8.35, 4.964, 13.408], [0.634, 7.739, 5.517], [6.102, 0.551, 14.195], [2.069, 1.305, 7.68], [3.0, 8.266, 14.556], [3.116, 9.396, 11.854], [8.463, 7.653, 11.834], [0.417, 3.432, 13.138], [8.446, 3.221, 10.702], [2.666, 6.396, 6.315], [0.243, 10.16, 8.904], [8.862, 6.183, 12.428], [4.029, 3.54, 10.274], [5.358, 9.893, 15.099], [9.349, 5.873, 6.334], [5.868, 9.769, 10.034], [1.632, 8.817, 11.549], [1.395, 8.225, 10.017], [8.902, 1.745, 8.402], [6.48, 3.47, 8.93], [9.834, 4.478, 7.048], [4.834, 5.859, 10.66], [2.061, 5.944, 12.356], [7.686, 0.571, 14.442], [1.863, 9.152, 7.203], [10.144, 7.732, 7.984], [6.03, 9.548, 5.492], [9.42, 3.087, 6.242], [0.948, 4.583, 7.197], [9.185, 1.55, 6.802], [3.348, 5.159, 8.38], [6.217, 6.57, 10.256], [7.209, 9.273, 7.828], [2.166, 7.961, 6.088], [6.818, 4.552, 13.061], [10.45, 8.511, 9.372], [3.094, 3.196, 17.559], [1.078, 0.036, 7.564], [4.611, 9.432, 7.672], [5.838, 8.989, 8.626], [5.655, 7.423, 9.015], [2.011, 5.589, 18.274], [1.088, 4.893, 13.076], [1.622, 3.858, 24.47], [0.567, 2.026, 18.41], [5.889, 7.407, 20.899], [4.061, 0.348, 24.52], [5.391, 9.484, 17.139], [5.576, 1.947, 18.828], [1.658, 2.111, 22.514], [5.231, 5.217, 18.466], [1.621, 0.358, 24.467], [6.874, 7.352, 24.471], [0.277, 0.46, 20.901], [5.499, 3.852, 22.997], [0.251, 3.854, 22.995], [8.167, 5.601, 24.095], [8.196, 2.87, 19.458], [6.802, 1.868, 20.406], [2.504, 0.294, 16.596], [1.665, 5.535, 20.466], [5.729, 3.712, 20.817], [4.064, 3.85, 24.521], [5.499, 0.35, 22.998], [9.312, 0.353, 24.523], [8.078, 5.575, 17.54], [1.66, 9.102, 22.513], [9.862, 9.788, 18.307], [9.315, 3.852, 24.521], [8.384, 3.052, 16.565], [0.291, 7.202, 20.757], [9.63, 2.105, 22.705], [7.127, -0.265, 17.599], [2.987, 1.048, 20.243], [8.165, 9.1, 24.096], [9.635, 9.106, 22.707], [4.382, 2.1, 22.708], [10.205, 9.183, 20.1], [10.155, 0.94, 16.069], [6.909, 5.603, 22.512], [9.633, 5.603, 22.702], [0.322, 3.919, 20.874], [5.251, 6.207, 16.669], [8.024, 0.203, 20.252], [1.32, 2.173, 20.298], [8.164, 2.102, 24.098], [4.384, 9.099, 22.705], [6.91, 9.097, 22.514], [6.874, 3.854, 24.468], [1.623, 7.351, 24.464], [4.435, 3.499, 19.136], [1.66, 5.599, 22.509], [2.59, 7.627, 18.434], [1.566, -0.038, 14.099], [4.384, 5.6, 22.705], [0.248, 0.356, 22.998], [5.464, 0.186, 20.973], [3.911, 7.888, 16.986], [3.04, 6.95, 20.281], [6.707, 9.091, 20.261], [3.427, 9.74, 20.602], [9.315, 7.351, 24.517], [1.817, 9.165, 19.521], [0.251, 7.352, 22.993], [5.502, 7.35, 22.998], [2.915, 5.6, 24.093], [2.914, 2.102, 24.096], [4.064, 7.35, 24.521], [1.297, 1.957, 16.516], [2.915, 9.099, 24.095], [6.907, 2.101, 22.515], [6.871, 0.351, 24.468], [1.72, 9.175, 15.734], [8.931, 7.926, 17.015], [8.498, 5.372, 14.995], [3.512, 5.262, 16.034], [5.394, 1.981, 14.34], [8.791, 1.339, 17.888], [2.78, 3.78, 20.279], [5.651, 1.697, 10.715], [4.587, 8.028, 13.399], [3.406, 2.996, 12.963], [9.635, 1.501, 10.408], [10.258, 8.871, 15.129], [4.927, 4.145, 14.0], [3.538, 5.965, 13.012], [4.687, 9.226, 19.1], [2.502, 1.182, 12.749], [7.4, 5.524, 20.012], [5.527, 6.699, 14.65], [6.241, 4.503, 15.947], [2.241, 5.477, 10.783], [9.672, 10.445, 13.931], [1.063, 7.901, 17.192], [1.089, 3.999, 16.279], [1.028, 2.392, 14.221]]}, "run_times": ["melt and quench of 2 cells with the learned potential PET-MAD, 64 runs (167 atoms): 2,176 to 5,663 s each on 4 vCPUs (AMD EPYC, Intel Xeon).", "r²SCAN relaxation, 126 runs (167 atoms): 623 to 8,731 s each on 16 vCPUs (AMD EPYC, Intel Xeon).", "HSE06 single point, 4 runs (167 atoms): 1,169 to 1,828 s each on 16 vCPUs (AMD EPYC, Intel Xeon).", "r²SCAN relaxation, with no result as it passed its time limit: 21,604 s on 16 vCPUs (Intel Xeon)."]}